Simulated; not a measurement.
{"series": "Guests making the same hops into vacancies of amorphous W₅₀Si₂₀N₃₀: hop 4, between sites of W", "what_changes": "the guest", "about": "These values are gathered from the members' own records, and the series may have further members that aren't given here. A pair of members is compared in the methods that have both. The methods disagree on it if two put it in opposite orders, each by more than any stated margin, and it's otherwise too close to tell if one is within that margin. Signs are counted likewise. A percentage is null where the mean size is within the margin. Agreement between methods doesn't show that they're right.", "quantities": [{"quantity": "the energy of putting the guest on that site, against both elements, in eV", "methods_and_checks": ["Plane-wave PAW DFT, on paths that a learned potential proposed, in cells of 100 to 120 atoms that learned potentials quenched. The other methods are single points on them, and PBEsol's and RPBE's are scaled to their own volumes. This sort of host hasn't been checked. In metallic glasses, changes between guests in the main method's mean activation over the host's own atom missed those in measured activation energies of diffusion by 105% of their size. Sites differ, and one guest's barriers in one host scatter by a median 60% of their mean."], "members": [{"member": "Li", "r²SCAN": -0.34, "PBEsol": -0.06, "RPBE": -0.29}, {"member": "Be", "r²SCAN": 0.52, "PBEsol": 0.68, "RPBE": 0.52}, {"member": "B", "note": "With no vacancy beside it, the guest slid 1.7 Å off the site.", "r²SCAN": 0.71, "PBEsol": 0.81, "RPBE": 0.66}, {"member": "Na", "r²SCAN": 1.18, "PBEsol": 1.59, "RPBE": 1.38}, {"member": "Mg", "r²SCAN": -0.07, "PBEsol": 0.19, "RPBE": 0.04}, {"member": "Al", "r²SCAN": -0.06, "PBEsol": 0.07, "RPBE": 0.02}, {"member": "Si", "r²SCAN": 1.12, "PBEsol": 0.94, "RPBE": 0.99}, {"member": "P", "r²SCAN": 1.66, "PBEsol": 1.48, "RPBE": 1.53}, {"member": "K", "r²SCAN": 3.18, "PBEsol": 3.46, "RPBE": 3.44}, {"member": "Ti", "r²SCAN": -2.03, "PBEsol": -1.85, "RPBE": -1.8}, {"member": "V", "r²SCAN": -1.1, "PBEsol": -0.97, "RPBE": -0.97}, {"member": "Cr"}, {"member": "Mn"}, {"member": "Fe"}, {"member": "Co"}, {"member": "Ni"}, {"member": "Cu", "r²SCAN": 0.59, "PBEsol": 0.78, "RPBE": 0.62}, {"member": "Zn", "r²SCAN": 0.89, "PBEsol": 1.04, "RPBE": 0.93}, {"member": "Ga", "r²SCAN": 1.1, "PBEsol": 1.1, "RPBE": 1.07}, {"member": "Ge", "note": "With no vacancy beside it, the guest slid 1.2 Å off the site.", "r²SCAN": 1.53, "PBEsol": 1.52, "RPBE": 1.46}, {"member": "Y", "r²SCAN": -0.61, "PBEsol": -0.5, "RPBE": -0.53}, {"member": "Zr", "r²SCAN": -1.68, "PBEsol": -1.53, "RPBE": -1.53}, {"member": "Nb", "r²SCAN": -1.24, "PBEsol": -1.11, "RPBE": -1.11}, {"member": "Mo", "r²SCAN": -0.39, "PBEsol": -0.34, "RPBE": -0.36}, {"member": "Ru", "r²SCAN": -0.24, "PBEsol": -0.11, "RPBE": -0.2}, {"member": "Rh", "r²SCAN": -0.6, "PBEsol": -0.4, "RPBE": -0.52}, {"member": "Pd", "r²SCAN": -0.13, "PBEsol": -0.03, "RPBE": -0.09}, {"member": "Ag", "r²SCAN": 1.52, "PBEsol": 1.54, "RPBE": 1.49}, {"member": "In", "r²SCAN": 1.6, "PBEsol": 1.77, "RPBE": 1.79}, {"member": "Sn", "r²SCAN": 1.8, "PBEsol": 1.85, "RPBE": 1.82}, {"member": "Sb", "r²SCAN": 2.18, "PBEsol": 2.16, "RPBE": 2.12}, {"member": "La", "r²SCAN": 0.6, "PBEsol": 0.65, "RPBE": 0.58}, {"member": "Hf", "r²SCAN": -1.72, "PBEsol": -1.53, "RPBE": -1.5}, {"member": "Ta", "r²SCAN": -1.18, "PBEsol": -1.05, "RPBE": -1.03}, {"member": "Re", "r²SCAN": 0.09, "PBEsol": 0.17, "RPBE": 0.14}, {"member": "Ir", "r²SCAN": -0.26, "PBEsol": -0.04, "RPBE": -0.18}, {"member": "Pt", "r²SCAN": -0.32, "PBEsol": -0.12, "RPBE": -0.23}, {"member": "Au", "r²SCAN": 1.22, "PBEsol": 1.24, "RPBE": 1.21}, {"member": "Bi", "r²SCAN": 2.97, "PBEsol": 2.87, "RPBE": 2.86}]}, {"quantity": "the guest's binding to the vacancy, positive where they attract, in eV", "methods_and_checks": ["Plane-wave PAW DFT, on paths that a learned potential proposed, in cells of 100 to 120 atoms that learned potentials quenched. The other methods are single points on them, and PBEsol's and RPBE's are scaled to their own volumes. This sort of host hasn't been checked. In metallic glasses, changes between guests in the main method's mean activation over the host's own atom missed those in measured activation energies of diffusion by 105% of their size. Sites differ, and one guest's barriers in one host scatter by a median 60% of their mean."], "members": [{"member": "Li", "r²SCAN": -0.03, "PBEsol": -0.03, "RPBE": -0.01}, {"member": "Be", "note": "The guest's places with and without the vacancy are 1.3 Å apart, so the difference between two sites might count as binding."}, {"member": "B", "note": "Beside the vacancy the guest led to an arrangement that is lower for the host's own atom too, and that gain would count as binding."}, {"member": "Na", "note": "Its record lists a doubt.", "r²SCAN": 0.35, "PBEsol": 0.27, "RPBE": 0.36}, {"member": "Mg", "r²SCAN": 0.06, "PBEsol": 0.03, "RPBE": 0.07}, {"member": "Al", "r²SCAN": 0.24, "PBEsol": 0.12, "RPBE": 0.33}, {"member": "Si", "note": "Its record lists a doubt.", "r²SCAN": 0.14, "PBEsol": 0.06, "RPBE": 0.09}, {"member": "P", "note": "The pair falls from its start with hardly any barrier, so that is no resting place."}, {"member": "K", "note": "Its record lists a doubt.", "r²SCAN": 0.92, "PBEsol": 0.88, "RPBE": 0.95}, {"member": "Ti", "r²SCAN": -0.11, "PBEsol": -0.1, "RPBE": -0.08}, {"member": "V", "r²SCAN": 0.05, "PBEsol": 0.09, "RPBE": 0.08}, {"member": "Cr"}, {"member": "Mn"}, {"member": "Fe"}, {"member": "Co"}, {"member": "Ni"}, {"member": "Cu", "note": "Its record lists a doubt.", "r²SCAN": -0.01, "PBEsol": -0.01, "RPBE": 0.03}, {"member": "Zn", "note": "Its record lists a doubt.", "r²SCAN": 0.21, "PBEsol": 0.14, "RPBE": 0.22}, {"member": "Ga", "note": "Its record lists a doubt.", "r²SCAN": 0.57, "PBEsol": 0.4, "RPBE": 0.63}, {"member": "Ge", "note": "The guest's places with and without the vacancy are 1.0 Å apart, so the difference between two sites might count as binding."}, {"member": "Y", "note": "Its record lists a doubt.", "r²SCAN": 0.48, "PBEsol": 0.36, "RPBE": 0.36}, {"member": "Zr", "r²SCAN": -0.02, "PBEsol": -0.06, "RPBE": -0.04}, {"member": "Nb", "r²SCAN": -0.01, "PBEsol": -0.03, "RPBE": 0.0}, {"member": "Mo", "r²SCAN": 0.08, "PBEsol": 0.08, "RPBE": 0.08}, {"member": "Ru", "r²SCAN": 0.17, "PBEsol": 0.14, "RPBE": 0.18}, {"member": "Rh", "r²SCAN": 0.07, "PBEsol": 0.08, "RPBE": 0.02}, {"member": "Pd", "note": "The pair falls from its start with hardly any barrier, so that is no resting place."}, {"member": "Ag", "note": "The guest's places with and without the vacancy are 2.5 Å apart, so the difference between two sites would count as binding."}, {"member": "In", "note": "The guest's places with and without the vacancy are 1.4 Å apart, so the difference between two sites might count as binding."}, {"member": "Sn", "note": "The guest's places with and without the vacancy are 1.4 Å apart, so the difference between two sites might count as binding."}, {"member": "Sb", "note": "The guest's places with and without the vacancy are 1.3 Å apart, so the difference between two sites might count as binding."}, {"member": "La", "note": "Its record lists a doubt.", "r²SCAN": 0.85, "PBEsol": 0.72, "RPBE": 0.79}, {"member": "Hf", "r²SCAN": -0.09, "PBEsol": -0.11, "RPBE": -0.09}, {"member": "Ta", "r²SCAN": -0.04, "PBEsol": -0.05, "RPBE": -0.02}, {"member": "Re", "r²SCAN": -0.07, "PBEsol": -0.17, "RPBE": -0.08}, {"member": "Ir", "r²SCAN": 0.2, "PBEsol": 0.21, "RPBE": 0.22}, {"member": "Pt", "r²SCAN": 0.12, "PBEsol": 0.08, "RPBE": 0.15}, {"member": "Au", "note": "The guest's places with and without the vacancy are 2.1 Å apart, so the difference between two sites would count as binding."}, {"member": "Bi", "note": "The guest's places with and without the vacancy are 1.3 Å apart, so the difference between two sites might count as binding."}]}, {"quantity": "the hop's barrier, in eV", "methods_and_checks": ["Plane-wave PAW DFT, on paths that a learned potential proposed, in cells of 100 to 120 atoms that learned potentials quenched. The other methods are single points on them, and PBEsol's and RPBE's are scaled to their own volumes. This sort of host hasn't been checked. In metallic glasses, changes between guests in the main method's mean activation over the host's own atom missed those in measured activation energies of diffusion by 105% of their size. Sites differ, and one guest's barriers in one host scatter by a median 60% of their mean."], "members": [{"member": "Li", "r²SCAN": 0.56, "PBEsol": 0.62, "RPBE": 0.51}, {"member": "Be", "note": "Its record lists a doubt.", "r²SCAN": 0.92, "PBEsol": 0.97, "RPBE": 0.77}, {"member": "B", "note": "Its record lists a doubt.", "r²SCAN": 1.94, "PBEsol": 2.11, "RPBE": 1.93}, {"member": "Na", "note": "Its record lists a doubt.", "r²SCAN": 0.81, "PBEsol": 0.74, "RPBE": 0.72}, {"member": "Mg", "r²SCAN": 0.51, "PBEsol": 0.52, "RPBE": 0.42}, {"member": "Al", "r²SCAN": 0.66, "PBEsol": 0.65, "RPBE": 0.54}, {"member": "Si", "note": "Its record lists a doubt.", "r²SCAN": 0.13, "PBEsol": 0.1, "RPBE": 0.13}, {"member": "P", "note": "The guest hardly rests at its start, as its path rises by under 0.05 eV, on the band or in the single points."}, {"member": "K", "note": "From both sites the guest relaxed to within 1 Å of one place, so it makes no hop between them."}, {"member": "Ti", "r²SCAN": 1.83, "PBEsol": 2.01, "RPBE": 1.68}, {"member": "V", "r²SCAN": 1.83, "PBEsol": 2.11, "RPBE": 1.76}, {"member": "Cr"}, {"member": "Mn"}, {"member": "Fe"}, {"member": "Co"}, {"member": "Ni"}, {"member": "Cu", "note": "Its record lists a doubt.", "r²SCAN": 0.19, "PBEsol": 0.18, "RPBE": 0.13}, {"member": "Zn", "note": "Its record lists a doubt.", "r²SCAN": 0.07, "PBEsol": 0.06, "RPBE": 0.04}, {"member": "Ga", "note": "Its record lists a doubt.", "r²SCAN": 0.13, "PBEsol": 0.14, "RPBE": 0.06}, {"member": "Ge", "note": "From both sites the guest relaxed to within 1 Å of one place, so it makes no hop between them."}, {"member": "Y", "note": "Its record lists a doubt.", "r²SCAN": 1.65, "PBEsol": 1.56, "RPBE": 1.45}, {"member": "Zr", "r²SCAN": 1.79, "PBEsol": 1.87, "RPBE": 1.65}, {"member": "Nb", "r²SCAN": 1.86, "PBEsol": 2.06, "RPBE": 1.74}, {"member": "Mo", "r²SCAN": 1.59, "PBEsol": 1.84, "RPBE": 1.46}, {"member": "Ru", "r²SCAN": 1.06, "PBEsol": 1.16, "RPBE": 0.95}, {"member": "Rh", "r²SCAN": 0.45, "PBEsol": 0.52, "RPBE": 0.3}, {"member": "Pd", "note": "The guest hardly rests at its start, as its path rises by under 0.05 eV, on the band or in the single points."}, {"member": "Ag", "note": "From both sites the guest relaxed to within 1 Å of one place, so it makes no hop between them."}, {"member": "In", "note": "From both sites the guest relaxed to within 1 Å of one place, so it makes no hop between them."}, {"member": "Sn", "note": "From both sites the guest relaxed to within 1 Å of one place, so it makes no hop between them."}, {"member": "Sb", "note": "From both sites the guest relaxed to within 1 Å of one place, so it makes no hop between them."}, {"member": "La", "note": "From both sites the guest relaxed to within 1 Å of one place, so it makes no hop between them."}, {"member": "Hf", "r²SCAN": 1.84, "PBEsol": 1.9, "RPBE": 1.66}, {"member": "Ta", "r²SCAN": 1.95, "PBEsol": 2.12, "RPBE": 1.79}, {"member": "W", "r²SCAN": 1.58, "PBEsol": 1.82, "RPBE": 1.44}, {"member": "Re", "r²SCAN": 1.44, "PBEsol": 1.45, "RPBE": 1.32}, {"member": "Ir", "r²SCAN": 0.39, "PBEsol": 0.51, "RPBE": 0.26}, {"member": "Pt", "r²SCAN": 0.1, "PBEsol": 0.12, "RPBE": 0.09}, {"member": "Au", "note": "From both sites the guest relaxed to within 1 Å of one place, so it makes no hop between them."}, {"member": "Bi", "note": "From both sites the guest relaxed to within 1 Å of one place, so it makes no hop between them."}]}, {"quantity": "the energy of forming the vacancy beside the guest and making the hop, over that for the host's own atom, in eV", "methods_and_checks": ["Plane-wave PAW DFT, on paths that a learned potential proposed, in cells of 100 to 120 atoms that learned potentials quenched. The other methods are single points on them, and PBEsol's and RPBE's are scaled to their own volumes. This sort of host hasn't been checked. In metallic glasses, changes between guests in the main method's mean activation over the host's own atom missed those in measured activation energies of diffusion by 105% of their size. Sites differ, and one guest's barriers in one host scatter by a median 60% of their mean."], "members": [{"member": "Li", "r²SCAN": -0.99, "PBEsol": -1.17, "RPBE": -0.91}, {"member": "Be", "note": "The guest's places with and without the vacancy are 1.3 Å apart, so the difference between two sites might count as binding."}, {"member": "B", "note": "Beside the vacancy the guest led to an arrangement that is lower for the host's own atom too, and that gain would count as binding."}, {"member": "Na", "note": "Its record lists a doubt.", "r²SCAN": -1.12, "PBEsol": -1.35, "RPBE": -1.08}, {"member": "Mg", "r²SCAN": -1.14, "PBEsol": -1.33, "RPBE": -1.09}, {"member": "Al", "r²SCAN": -1.17, "PBEsol": -1.29, "RPBE": -1.24}, {"member": "Si", "note": "Its record lists a doubt.", "r²SCAN": -1.59, "PBEsol": -1.79, "RPBE": -1.39}, {"member": "P", "note": "The guest hardly rests at its start, as its path rises by under 0.05 eV, on the band or in the single points."}, {"member": "K", "note": "From both sites the guest relaxed to within 1 Å of one place, so it makes no hop between them."}, {"member": "Ti", "r²SCAN": 0.35, "PBEsol": 0.28, "RPBE": 0.33}, {"member": "V", "r²SCAN": 0.2, "PBEsol": 0.2, "RPBE": 0.24}, {"member": "Cr"}, {"member": "Mn"}, {"member": "Fe"}, {"member": "Co"}, {"member": "Ni"}, {"member": "Cu", "note": "Its record lists a doubt.", "r²SCAN": -1.39, "PBEsol": -1.62, "RPBE": -1.34}, {"member": "Zn", "note": "Its record lists a doubt.", "r²SCAN": -1.72, "PBEsol": -1.9, "RPBE": -1.62}, {"member": "Ga", "note": "Its record lists a doubt.", "r²SCAN": -2.03, "PBEsol": -2.08, "RPBE": -2.01}, {"member": "Ge", "note": "From both sites the guest relaxed to within 1 Å of one place, so it makes no hop between them."}, {"member": "Y", "note": "Its record lists a doubt.", "r²SCAN": -0.42, "PBEsol": -0.62, "RPBE": -0.35}, {"member": "Zr", "r²SCAN": 0.23, "PBEsol": 0.11, "RPBE": 0.25}, {"member": "Nb", "r²SCAN": 0.29, "PBEsol": 0.26, "RPBE": 0.29}, {"member": "Mo", "r²SCAN": -0.07, "PBEsol": -0.06, "RPBE": -0.06}, {"member": "Ru", "r²SCAN": -0.7, "PBEsol": -0.81, "RPBE": -0.67}, {"member": "Rh", "r²SCAN": -1.2, "PBEsol": -1.38, "RPBE": -1.17}, {"member": "Pd", "note": "The guest hardly rests at its start, as its path rises by under 0.05 eV, on the band or in the single points."}, {"member": "Ag", "note": "From both sites the guest relaxed to within 1 Å of one place, so it makes no hop between them."}, {"member": "In", "note": "From both sites the guest relaxed to within 1 Å of one place, so it makes no hop between them."}, {"member": "Sn", "note": "From both sites the guest relaxed to within 1 Å of one place, so it makes no hop between them."}, {"member": "Sb", "note": "From both sites the guest relaxed to within 1 Å of one place, so it makes no hop between them."}, {"member": "La", "note": "From both sites the guest relaxed to within 1 Å of one place, so it makes no hop between them."}, {"member": "Hf", "r²SCAN": 0.35, "PBEsol": 0.2, "RPBE": 0.31}, {"member": "Ta", "r²SCAN": 0.41, "PBEsol": 0.35, "RPBE": 0.38}, {"member": "Re", "r²SCAN": -0.07, "PBEsol": -0.21, "RPBE": -0.04}, {"member": "Ir", "r²SCAN": -1.39, "PBEsol": -1.52, "RPBE": -1.41}, {"member": "Pt", "r²SCAN": -1.6, "PBEsol": -1.78, "RPBE": -1.51}, {"member": "Au", "note": "From both sites the guest relaxed to within 1 Å of one place, so it makes no hop between them."}, {"member": "Bi", "note": "From both sites the guest relaxed to within 1 Å of one place, so it makes no hop between them."}]}]}